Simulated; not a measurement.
{"formula": "PtBiAs", "space_group": "P2_13", "property": "optical response and colour of a metal", "method": {"name": "r²SCAN", "program": "dft", "known_error": "In our tests on 21 metals, its reflectance near 633 nm missed the measured one by 4 percentage points in the median, but by 19 to 28 in copper, TiN and AuAl₂, and in an earlier test by 38 in VN."}, "notes": ["The spectrum is that of independent particles, without local fields or spin–orbit coupling. The free electrons' damping isn't calculated, but taken as 0.1 eV. The transitions between bands are smeared by 0.1 eV, and their lifetimes, which would smooth peaks and dips, are left out.", "A reflectance is a flat surface's at normal incidence, and the colour is that of its mirror reflection in daylight. They and ε are means over polarisations. The film is free-standing and has that mean ε, and the sunlight is AM1.5G. The sphere is far smaller than the wavelength, and a value for a range is a mean over photon energy.", "The lowest plasmon is taken as the first energy at which ε₁ rises through zero with an ε₂ under 2, or under 5 if that zero is sharp. The strongest peak of energy loss can lie far higher. Over 8 eV ε₁ often grazes zero, so the plasmon can be many eV wide, and another zero could have counted. Its energy hasn't been tested against measurement."], "values": {"unscreened_plasma_energy_of_free_electrons_eV": 2.13, "lowest_plasmon_eV": 17.61, "interband_onset_eV": null, "reflectance_percent": {"450 nm": 59, "550 nm": 58, "633 nm": 58, "650 nm": 57}, "permittivity_at_633_nm": {"ε1": 11, "ε2": 32}, "interband_ε2": {"0.5 eV": 27, "0.75 eV": 39, "1 eV": 26, "1.25 eV": 37, "1.5 eV": 33, "2 eV": 32, "3 eV": 24, "5 eV": 7.5}, "colour_CIELAB": {"L*": 81, "a*": 0, "b*": -1, "C*": 1}, "sunlight_absorbed_by_an_opaque_piece_percent": 42, "daylight_through_a_10_nm_film_percent": 14, "absorption_of_a_small_sphere_in_water_um2_per_um3": {"400 to 700 nm": 9.0, "700 to 1350 nm": 2.9}, "mean_interband_ε2_from_800_to_2500_nm": 34}, "structure": {"cell": {"a": 6.392}, "sites": [["Pt", "4a", 0.2696, 0.2696, 0.2696], ["Bi", "4a", 0.6259, 0.6259, 0.6259], ["As", "4a", 0.8724, 0.8724, 0.8724]], "relaxed_in": "r²SCAN", "starting_structure": "a guess, made by putting other elements into another crystal's structure, and relaxing or resizing it with learned potentials"}, "ground_state": {"method": "r²SCAN", "program": "dft", "energy_above_hull_meV_per_atom": 56, "magnetic_order": "none"}, "notes_on_the_results": {"notes": ["The mean ε₁ first rises through zero at 0.27 eV, but with an ε₂ of 23 that is too damped to count as a plasmon. The lowest zero that is sharp, or has little loss, is the plasmon at 17.61 eV.", "Up to 8 eV, the mean ε₂ of the transitions between bands has local peaks of 45 at 0.7 eV and 37 at 1.3 eV. It is already over 1 at 0.3 eV, the lowest energy that is looked at, so no onset is given. A clear window, in which it stays under 1 just above the plasmon, is looked for only where the plasmon lies under 5 eV.", "The absorption of a small sphere of it in water has no strong, clear peak between 0.5 and 5 eV, but rises to 71 μm² per μm³ by 5 eV. The sphere's plasmon needs ε₁ near −3.5 and a small ε₂."]}, "run_times": {"this_property": ["r²SCAN single point with independent-particle optics (12 atoms, 250 k-points, 194 bands, k·p interpolation between the k-points): 86 s on 4 vCPUs (AMD EPYC)."]}}